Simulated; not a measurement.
{"formula": "Sc2PtCuGa4", "space_group": "Amm2", "property": "surface energy and work function", "of": {"face": "(1 0 0)", "termination": "half a plane of ScCu, with Ga at 1.26 Å beneath it as cut"}, "method": {"name": "r²SCAN on a slab", "program": "dft", "known_error": "In our r²SCAN tests, work functions were 0.2 eV too low on average and up to 0.7 (37 faces of 16 crystals), and five elements' mean surface energies within 21% of measurement; compounds' are untested."}, "notes": ["The surface stress is rough: in our test on one face of a metal, it went from 0.8 to 1.9 N/m with the mesh and the thickness.", "The cut leaves half of one plane on each side, and a face that ends in a whole plane can have very different values.", "The cut breaks 24.6 Sc–Ga (2.85 to 3.18 Å), 14.8 Cu–Ga (2.50 to 2.54 Å), 4.9 Ga–Ga (2.51 Å), 4.9 Sc–Cu (2.96 Å) and 4.9 Sc–Sc (3.59 Å) bonds per nm², for the two new faces together.", "The slab is bare and stoichiometric. A learned potential (PET-OMat) chose its cut and starting positions, from which r²SCAN relaxed it. A reconstruction may have been missed, and no other thickness was tried.", "The values leave out spin–orbit coupling."], "structure": {"cell": {"a": 6.433, "b": 4.174, "c": 9.735}, "sites": [["Sc", "2a", 0, 0, 0], ["Sc", "2b", 0.5, 0, 0.1639], ["Pt", "2a", 0, 0, 0.2863], ["Cu", "2b", 0.5, 0, 0.8799], ["Ga", "4c", 0.2068, 0, 0.712], ["Ga", "4c", 0.3045, 0, 0.4547]], "relaxed_in": "r²SCAN", "starting_structure": "a calculated one from the Open Quantum Materials Database", "slab": {"atoms": 32, "thickness_A": 12.9, "surface_cell": {"a": 5.3, "b": 7.93, "gamma": 75.3}}}, "values": {"surface_energy_J_per_m2": 1.66, "work_function_eV": 3.86, "tensile_surface_stress_averaged_over_directions_N_per_m": 1.3, "outer_atoms_move_out_from_slab_middle_A": {"Sc": -0.43, "Cu": -0.45}}, "ground_state": {"method": "r²SCAN", "program": "dft", "energy_above_hull_meV_per_atom": 10, "magnetic_order": "none"}, "notes_on_the_results": {"notes": ["Another cut of this face gives 1.68 J/m², as the mean of its two sides."]}, "run_times": {"this_property": ["The learned potential PET-OMat, first guess at the structure, which DFT may not use (8 atoms): 7 s on 4 vCPUs (Intel Xeon).", "The learned potential PET-OMat, screening and relaxations of candidate slabs, 3 runs (at most 112 atoms): from 38 s (1 face) to 4.8 min (13 faces) on 16 vCPUs, summing to 6.2 min.", "r²SCAN relaxation in a fixed cell, 6 runs (cell with vacuum): from 30 s (24 atoms, 54 k-points, 5 steps) to 3.4 min (48 atoms, 25 k-points, 5 steps) on 16 vCPUs (Intel Xeon), summing to 8.0 min.", "r²SCAN single point, 11 runs: from 20 s (8 atoms, 1,638 k-points) to 3.5 min (48 atoms, 49 k-points, cell with vacuum) on 16 vCPUs, summing to 14 min.", "Together these used 7.6 vCPU-hours.", "These runs were for 6 cuts of its faces together."]}}